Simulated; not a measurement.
{"formula": "Bi6RuO12", "space_group": "P-1", "property": "core-level shift in X-ray photoemission", "of": {"line": "O 1s", "reference": "IrO₂, in space group 136"}, "method": {"name": "r²SCAN without spin–orbit coupling, with a core electron lifted to the Fermi level on one atom in a supercell of 76 atoms, and the valence electrons relaxed (ΔSCF). Our own script subtracts the reference crystal's result", "program": "VASP 6.6.1", "known_error": "Our only tests on magnets were ten lines of Fe, Co, Ni, NiO, Co₃Sn₂S₂, CuBi₂O₄ and VN (to which r²SCAN gives moments), of which divalent Cu's lay 1.5 eV below the measured one, and the others from 0.7 below to 0.4 above, while in ionic oxides without moments most lines were about 1 eV too high."}, "notes": ["The spins were started in the crystal's antiferromagnetic order. The reference, IrO₂, is calculated with no moments allowed, so any shift includes what the moments themselves do.", "The sites of O are numbered as the structure lists them, and a value without a site is the mean over its atoms.", "A positive shift is a higher binding energy than the reference's. The initial-state part is from the level's depth in the ground state, and the screening part is positive where the hole is screened less well than in the reference. Satellites, vibrations and surfaces are left out.", "The level's depth is from the crystal's own cell, and the screening part from two runs of the supercell with the same settings, with the hole and without. There the hole's atom is a species of its own, and the others may have softer PAW files.", "The reference was calculated at its measured structure.", "The remaining notes are on the crystal's structure and ground state.", "Without a U, r²SCAN can turn an insulating oxide or halide with moments into a metal.", "The magnetic orders were compared without spin–orbit coupling, which is strong on Ru, and can change which is lowest.", "r²SCAN can give a metal moments that are too large, or that the real one lacks, and can choose the wrong order."], "caution": "Some of these results are doubtful; see the notes after them.", "values": {"binding_energy_from_the_fermi_level_eV": 528.06, "binding_energy_shift_eV": -1.94, "initial_state_part_eV": -2.06, "screening_part_eV": 0.12, "binding_energy_from_the_fermi_level_by_site_eV": {"O1": 527.84, "O2": 528.0, "O3": 528.12, "O4": 528.0, "O5": 528.2, "O6": 528.22}, "binding_energy_shift_by_site_eV": {"O1": -2.16, "O2": -2.0, "O3": -1.88, "O4": -2.0, "O5": -1.8, "O6": -1.78}, "initial_state_part_by_site_eV": {"O1": -1.83, "O2": -1.94, "O3": -2.24, "O4": -2.01, "O5": -2.16, "O6": -2.16}, "screening_part_by_site_eV": {"O1": -0.33, "O2": -0.06, "O3": 0.36, "O4": 0.01, "O5": 0.36, "O6": 0.38}, "counted_from": "the Fermi level", "reference_counted_from": "the Fermi level"}, "structure": {"cell": {"a": 6.677, "b": 6.685, "c": 6.745, "alpha": 98.67, "beta": 101.7, "gamma": 100.15}, "sites": [["Bi", "2i", 0.1476, 0.5865, 0.2908], ["Bi", "2i", 0.2913, 0.1429, 0.5837], ["Bi", "2i", 0.4176, 0.7075, 0.8531], ["Ru", "1a", 0, 0, 0], ["O", "2i", 0.0144, 0.7153, 0.9351], ["O", "2i", 0.0716, 0.9769, 0.2895], ["O", "2i", 0.1747, 0.4158, 0.5426], ["O", "2i", 0.2948, 0.0684, 0.9898], ["O", "2i", 0.4256, 0.5514, 0.1772], ["O", "2i", 0.4412, 0.8003, 0.5583]], "relaxed_in": "r²SCAN", "starting_structure": "a calculated one from the Alexandria database"}, "ground_state": {"method": "r²SCAN", "program": "our DFT code", "energy_above_hull_meV_per_atom": 25, "magnetic_order": "antiferromagnetic"}, "notes_on_the_results": {"notes": ["A magnetic oxide or halide that has no gap here may be a false metal, whose orbitals can rearrange throughout the supercell once the hole lowers the symmetry, and so make the hole too cheap. A cell of 38 atoms gives the same cost within 0.1 eV, which shows no sign of such a rearrangement. It doesn't tell whether the real crystal has a gap.", "The remaining notes are on the crystal's structure and ground state.", "The crystal's relaxation began in space group R-3 with 19 atoms in the primitive cell, and didn't keep that symmetry.", "Against the structure on which the magnetic orders were first compared, the lowest one's relaxation strains the crystal by up to 2.0% and shifts atoms by up to 0.12 Å."]}, "run_times": {"this_property": ["VASP, r²SCAN ground state with its core levels, 2 runs: 61 s (6 atoms, 1,408 k-points) and 2.5 h (38 atoms, 192 k-points, spin-polarised) on 16 vCPUs (AMD EPYC).", "VASP, r²SCAN ΔSCF core-level binding energy from a ground state and a core-hole run, 13 runs: from 11 min (38 atoms, 40 k-points, spin-polarised) to 60 min (76 atoms, 24 k-points, spin-polarised) on 16 vCPUs, summing to 6.8 h.", "Together these used 148 vCPU-hours.", "Its runs, timed or not, include those on its reference."]}}